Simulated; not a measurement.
{"formula": "RbPb2Cl5", "space_group": "P2_1/c", "property": "the gap in a hybrid made for molecules, with unscreened exchange at long range", "method": {"name": "a long-range corrected hybrid, starting from the crystal as relaxed in r²SCAN+rVV10", "program": "dft", "settings": {"hybrid": "LC-wPBE"}, "run_in": "LC-ωPBE", "as_run": ["The DFT code calculated the crystal as relaxed in r²SCAN+rVV10, with no atom moved, in LC-ωPBE, which has no exact exchange at short range and 100% at long range, on PBE."], "in_general": "CAM-B3LYP (Yanai et al., 2004) and LC-ωPBE (Vydrov and Scuseria, 2006) lack a crystal's screening. Spin–orbit coupling and zero-point motion are left out. Allowing for those, in our tests CAM-B3LYP's gaps were 1 to 3 eV too wide in semiconductors and main-group oxides, and LC-ωPBE's 4 to 5, reaching 5 and 7 with partly filled d shells. CAM-B3LYP was within about 1 eV in alkali halides and alkaline-earth fluorides. The DFT code gives the levels and the moments. Our own scripts find the band edges, taking levels between the k-mesh's points from a like hybrid of shorter range.", "caveats": ["Spin–orbit coupling, which is left out, may narrow this gap. In our tests on 186 insulators with lead, pooled over methods from PBE and r²SCAN to hybrids and G₀W₀, it took 0.3 eV off the gap in the median, and up to 1.4."]}, "notes": ["The DFT code calculated the crystal as relaxed in r²SCAN+rVV10, with no atom moved, in LC-ωPBE, which has no exact exchange at short range and 100% at long range, on PBE."], "values": {"band_gap_by_LC-ωPBE_in_eV": 9.44}, "structure": {"cell": {"a": 8.969, "b": 7.933, "c": 12.452, "beta": 90.12}, "sites": [["Rb", "4e", 0.0097, 0.0602, 0.3322], ["Pb", "4e", 0.2485, 0.566, 0.4935], ["Pb", "4e", 0.4941, -0.0138, 0.6748], ["Cl", "4e", 0.0414, 0.1808, 0.0753], ["Cl", "4e", 0.2768, 0.152, 0.8102], ["Cl", "4e", 0.2712, 0.6859, 0.7212], ["Cl", "4e", 0.2825, 0.5418, 0.9985], ["Cl", "4e", 0.4569, 0.1676, 0.0966]], "relaxed_in": "r²SCAN+rVV10", "starting_structure": "a guess, made by putting other elements into another crystal's structure, and relaxing or resizing it with learned potentials"}, "notes_on_the_results": {"notes": ["Band gap (LC-ωPBE): 9.44 eV, indirect, from Γ to a point near k = (0.05, 0.42, 0.36). The least direct gap is 9.59 eV, at a point near k = (0.05, 0.24, 0.14). Spin–orbit coupling, which is left out, may narrow this gap. In our tests on 186 insulators with lead, pooled over methods from PBE and r²SCAN to hybrids and G₀W₀, it took 0.3 eV off the gap in the median, and up to 1.4. r²SCAN+rVV10's own gap is 4.02 eV, and its least direct gap is 4.16 eV. Here k is in the reciprocal axes of the conventional cell."]}, "run_times": {"this_calculation": ["LC-ωPBE single point (32 atoms, 8 k-points): 4.8 min on 32 vCPUs (AMD EPYC).", "The DFT code, double-range-separated hybrid single point with band energies (32 atoms, 8 k-points, bands at 6 k-points): 4.5 min on 32 vCPUs (AMD EPYC).", "Together these used 5.0 vCPU-hours."]}}